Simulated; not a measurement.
{"formula": "CoPt", "space_group": "Pmma", "property": "plasma frequency and Fermi velocity", "method": {"name": "r²SCAN", "program": "The DFT code and BoltzTraP2 26.3.1", "known_error": "In our tests on 28 metals, its plasma frequencies missed the measured ones by 13% in the median and were mostly too high, most of all in the magnets Fe and FeSn, at 1.7 and 2.6 times the measured."}, "notes": ["BoltzTraP2 interpolated the bands from 594 irreducible k-points. The sums over the Fermi surface are at 300 K, without spin–orbit coupling. The plasma frequency is Drude's, unscreened. All electrons are taken to have one mean free path λ, which isn't calculated. Correlations that make electrons heavier are left out.", "These are the figures of the magnetic order that is given, and can change much with that order.", "The remaining notes are on the crystal's structure and ground state.", "r²SCAN puts the magnetic metals Cr, Fe and Co too low in energy beside many of their compounds, so one that has been made can seem unstable, most of all where that element is among its competing phases.", "r²SCAN can give a metal moments that are too large, or that the real one lacks, and can choose the wrong order."], "structure": {"cell": {"a": 4.288, "b": 2.686, "c": 4.639}, "sites": [["Co", "2e", 0.25, 0, 0.1611], ["Pt", "2f", 0.25, 0.5, 0.6788]], "relaxed_in": "r²SCAN", "starting_structure": "a calculated one from the Open Quantum Materials Database"}, "values": {"plasma_frequency_eV": 6.06, "rms_fermi_velocity_1e5_m_per_s": 5.43, "resistivity_times_mean_free_path_1e-16_ohm_m2": 9.42, "lowest_plasma_frequency_eV": 5.59, "highest_plasma_frequency_eV": 6.36, "resistivity_times_mean_free_path_along_best_axis_1e-16_ohm_m2": 8.42, "resistivity_times_mean_free_path_along_worst_axis_1e-16_ohm_m2": 12.1, "spin_polarisation_of_current_percent": 52}, "ground_state": {"method": "r²SCAN", "program": "dft", "energy_above_hull_meV_per_atom": 4, "magnetic_order": "ferromagnetic"}, "notes_on_the_results": {"notes": ["The plasma frequency is 6.36 eV along a, 6.21 along b and 5.59 along c, with a root mean square of 6.06.", "The resistivity times λ is 8.42 × 10⁻¹⁶ Ω m² along a, 8.55 along b and 12.1 along c, with a harmonic mean of 9.42.", "The mean plasma frequency is 5.29 eV for the majority spin and 2.96 eV for the minority spin, which add in squares. In these sums the two spins have 0.13 and 0.51 states per eV and atom, with root-mean-square velocities of 10.6 and 2.96 × 10⁵ m/s. With one relaxation time, the current's spin polarisation is 52%, in favour of the majority spin."]}, "run_times": {"this_property": ["r²SCAN single point with band energies, 3 runs (4 atoms, 3,740 k-points, spin-polarised): from 18 s (bands at 236 k-points) to 21 s (bands at 594 k-points) on 16 vCPUs (AMD EPYC), summing to 57 s.", "BoltzTraP2, band interpolation and Boltzmann transport, 2 runs (4 atoms, 13 bands): 22 s (236 irreducible k-points) and 30 s (594 irreducible k-points) on 4 vCPUs (AMD EPYC).", "Together these used 19 vCPU-minutes."]}}